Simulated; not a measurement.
{"formula": "BaMgGaSn2", "space_group": "I-4m2", "property": "optical response and colour of a metal", "method": {"name": "r²SCAN", "program": "dft", "known_error": "In our tests on 21 metals, its reflectance near 633 nm missed the measured one by 4 percentage points in the median, but by 19 to 28 in copper, TiN and AuAl₂, and in an earlier test by 38 in VN."}, "notes": ["The spectrum is that of independent particles, without local fields or spin–orbit coupling. The free electrons' damping isn't calculated, but taken as 0.1 eV. The transitions between bands are smeared by 0.1 eV, and their lifetimes, which would smooth peaks and dips, are left out.", "A reflectance is a flat surface's at normal incidence, and the colour is that of its mirror reflection in daylight. They and ε are means over polarisations. The film is free-standing and has that mean ε, and the sunlight is AM1.5G. The sphere is far smaller than the wavelength, and a value for a range is a mean over photon energy.", "The lowest plasmon is taken as the first energy at which ε₁ rises through zero with an ε₂ under 2, or under 5 if that zero is sharp. The strongest peak of energy loss can lie far higher. Over 8 eV ε₁ often grazes zero, so the plasmon can be many eV wide, and another zero could have counted. Its energy hasn't been tested against measurement.", "The remaining notes are on the crystal's structure and ground state.", "r²SCAN puts grey tin, the reference for Sn, about 0.1 eV per atom too far below white tin, the metal (against the real difference in Mehl et al., arXiv:2010.07168). So a metal's formation energy can be about 0.1 eV too high for each Sn atom, as our fit to measured intermetallics also finds, with a wide scatter. That changes its energy above the hull only where elemental Sn is a competing phase."], "values": {"unscreened_plasma_energy_of_free_electrons_eV": 3.9, "least_unscreened_plasma_energy_over_polarisations_eV": 3.21, "polarisation_of_plasmon_and_onset": "along c", "lowest_plasmon_eV": 11.52, "interband_onset_eV": null, "reflectance_percent": {"450 nm": 55, "550 nm": 58, "633 nm": 57, "650 nm": 55}, "permittivity_at_633_nm": {"ε1": 5.6, "ε2": 30}, "interband_ε2": {"0.5 eV": 24, "0.75 eV": 28, "1 eV": 23, "1.25 eV": 20, "1.5 eV": 18, "2 eV": 29, "3 eV": 16, "5 eV": 5.4}, "colour_CIELAB": {"L*": 80, "a*": -1, "b*": 2, "C*": 2}, "sunlight_absorbed_by_an_opaque_piece_percent": 45, "daylight_through_a_10_nm_film_percent": 18, "width_of_hyperbolic_range_eV": 0.0, "absorption_of_a_small_sphere_in_water_um2_per_um3": {"400 to 700 nm": 13, "700 to 1350 nm": 5.4}, "mean_interband_ε2_from_800_to_2500_nm": 23}, "structure": {"cell": {"a": 4.77, "c": 12.584}, "sites": [["Ba", "2a", 0, 0, 0], ["Mg", "2c", 0, 0.5, 0.25], ["Ga", "2d", 0, 0.5, 0.75], ["Sn", "4e", 0, 0, 0.3793]], "relaxed_in": "r²SCAN", "starting_structure": "a calculated one from the Alexandria database"}, "ground_state": {"method": "r²SCAN", "program": "dft", "energy_above_hull_meV_per_atom": 64, "magnetic_order": "none"}, "notes_on_the_results": {"notes": ["The free electrons' plasma energy is 3.90 eV (3.2 across c and 5.0 along c). The plasmon is given for light polarised along c, where the crystal conducts best. That polarisation's ε₁ first rises through zero at 0.98 eV, but with an ε₂ of 20 that is too damped to count as a plasmon. The lowest zero that is sharp, or has little loss, is the plasmon at 11.52 eV.", "Up to 8 eV, the mean ε₂ of the transitions between bands has local peaks of 31 at 0.7 eV and 29 at 2.0 eV. For light polarised along c, the ε₂ of the transitions between bands is already over 1 at 0.3 eV, the lowest energy that is looked at, so no onset is given. A clear window, in which it stays under 1 just above the plasmon, is looked for only where the plasmon lies under 5 eV.", "At 633 nm, by axis, ε is 8.4 + 25i across c and 0.11 + 39i along c. Depending on the polarisation, it reflects 53% across c and 64% along c, a contrast of 10 points by the unrounded values.", "The absorption of a small sphere of it in water has no strong, clear peak between 0.5 and 5 eV, but rises to 88 μm² per μm³ by 5 eV. The sphere's plasmon needs ε₁ near −3.5 and a small ε₂.", "From 1.97 eV to 2.40 eV, ε₁ is negative for one polarisation and positive for another, and that is the widest of several such stretches. But to count as hyperbolic it has to be larger in size than ε₂ in both, and no such range is 0.05 eV wide. Within that stretch it comes nearest at 2.05 eV, where ε is 3.7 + 25i across c and −5.8 + 36i along c."]}, "run_times": {"this_property": ["r²SCAN single point with independent-particle optics (5 atoms, 400 k-points, 200-point k-mesh for the optics, 76 bands, k·p interpolation between the k-points): 39 s on 4 vCPUs (AMD EPYC)."]}}